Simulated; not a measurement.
{"formula": "CuAgAu2", "space_group": "I4/mmm", "property": "electric field gradients and quadrupole couplings", "method": {"name": "r²SCAN", "program": "dft", "known_error": "These runs use's own PAW data, which differ from the ground state's."}, "notes": ["The gradients are for atoms at rest. Vzz is the tensor's principal value of largest size. A coupling is the size of eQVzz/h, for the isotope's tabulated quadrupole moment Q (Stone, IAEA, INDC(NDS)-0833, 2021).", "Spin–orbit coupling is left out, which can move the gradients at and beside Au. In our tests it moved some heavy elements' by next to nothing, and Bi's in Bi₂Se₃ by over half."], "caution": "Some of these results are doubtful; see the notes after them.", "values": {"sites": {"Cu": {"Vzz_1e21_V_per_m2": -0.78, "asymmetry": 0.0, "isotope": "63Cu", "quadrupole_coupling_size_MHz": 4.17, "highest_NQR_line_MHz": 2.08}, "Ag": {"Vzz_1e21_V_per_m2": -3.02, "asymmetry": 0.0}, "Au": {"Vzz_1e21_V_per_m2": 6.61, "asymmetry": 0.0, "Vzz_axis": "along c", "isotope": "197Au", "quadrupole_coupling_size_MHz": 87.5, "highest_NQR_line_MHz": 43.7}}}, "structure": {"cell": {"a": 4.015, "c": 7.951}, "sites": [["Cu", "2a", 0, 0, 0], ["Ag", "2b", 0, 0, 0.5], ["Au", "4d", 0, 0.5, 0.25]], "relaxed_in": "r²SCAN", "starting_structure": "a calculated one from the Alexandria database"}, "ground_state": {"method": "r²SCAN", "program": "dft", "energy_above_hull_meV_per_atom": 45, "magnetic_order": "none"}, "notes_on_the_results": {"notes": ["By Löwdin's projections in the DFT code, Au's d orbitals hold 9.77 electrons, and dxy + dx²−y² − (dxz + dyz)/2 − dz² is −0.02, with z along the axis of Vzz. These counts move charge from anions to cations, so they compare only between sites with like neighbours, and to about 0.03 electron. A positive imbalance makes Vzz more positive, but uneven p orbitals, which aren't counted, often outweigh it.", "The gradient at Au is less sure than the known error says. Those of linear gold(I) were 11 to 38% too small, and those of square-planar gold(III) up to 1.9 mm/s off, most of all where the measured one is near zero.", "At Cu and Ag, a coarser mesh of k-points may change the gradient by up to a quarter, or by 0.04 × 10²¹ V/m² where it is small.", "The remaining notes are on the crystal's structure and ground state.", "The crystal lies 45 meV per atom above another structure of this formula, one from Alexandria in space group P4/mmm."]}, "run_times": {"this_property": ["r²SCAN single point with electric field gradients (4 atoms, 16,000 k-points): 51 s on 4 vCPUs (Intel Xeon).", "r²SCAN single point with electric field gradients on a coarser k-mesh as a check (4 atoms, 6,400 k-points): 34 s on 4 vCPUs (Intel Xeon).", "r²SCAN single point (4 atoms, 3,456 k-points): 47 s on 4 vCPUs (Intel Xeon).", "Together these used 8.8 vCPU-minutes."]}}